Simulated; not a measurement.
{"formula": "FrNaF2", "space_group": "P4/nmm", "property": "refractive index and optical absorption", "method": {"name": "r²SCAN with spin–orbit coupling, by independent particles, with the shift that would give HSE06's gap without the coupling, and without excitons, local fields or phonons", "program": "dft", "known_error": "In our tests it missed 15 measured gaps of compounds of Tl, Pb or Bi by 0.4 eV on average, mostly too low, and eight refractive indices were 4% too high."}, "notes": ["Each transition is smeared by 0.1 eV, which limits how well an onset is placed.", "The onsets rest on HSE06's gap, which is too narrow in such halides, and leave out excitons, which lower a real edge and so take back part of that error. In our tests on five, that gap lay from 1.5 eV under the measured edge of absorption to 0.3 above it.", "The remaining notes are on the crystal's structure and ground state.", "Nearly all the compounds of Fr from which the hull is built are copies of like elements' compounds, so a missing competing phase is likelier than usual.", "The gap of a halide in r²SCAN is typically 25 to 35% too narrow, by our tests.", "With spin–orbit coupling a gap in r²SCAN is usually too narrow, so it needn't be nearer the real one than the gap without."], "values": {"refractive_index_at_long_wavelengths": 1.52, "electronic_permittivity": 2.32, "refractive_index_at_589_nm": 1.54, "refractive_index_at_589_nm_by_polarisation": {"across c": 1.53, "along c": 1.54}, "birefringence_at_long_wavelengths": 0.008, "birefringence_at_589_nm": 0.008, "abbe_number": 70, "onset_of_direct_absorption_at_1_per_μm_eV": 7.12, "onset_above_band_gap_eV": 0.42, "onset_of_direct_absorption_at_10_per_μm_eV": 8.01, "direct_absorption_at_589_nm_per_μm": 0, "efficiency_of_an_ideal_solar_cell_0.5_μm_thick_by_direct_absorption_percent": 0.0}, "structure": {"origin_choice": 2, "cell": {"a": 4.345, "c": 8.673}, "sites": [["Fr", "2c", 0.25, 0.25, 0.3181], ["Na", "2c", 0.25, 0.25, 0.9236], ["F", "2a", 0.75, 0.25, 0], ["F", "2c", 0.25, 0.25, 0.6677]], "relaxed_in": "r²SCAN", "starting_structure": "a guess, made by putting other elements into another crystal's structure, with its cell estimated from like compounds, by learned potentials and a fit to DFT's volumes"}, "ground_state": {"method": "r²SCAN", "program": "dft", "energy_above_hull_meV_per_atom": 20, "magnetic_order": "none"}, "notes_on_the_results": {"notes": ["Every transition is moved up by 1.11 eV, which without the coupling would make the least direct gap 7.15 eV, as in HSE06. The coupling narrows r²SCAN's least direct gap by 0.25 eV, to 5.79 eV, which the shift makes 6.89 eV. It narrows r²SCAN's band gap by 0.18 eV, and the same change turns the 6.88 eV in HSE06 into 6.70 eV.", "Some polarisation reaches 1 per μm at 7.08 eV, and at 7.26 eV all of them do, a spread of 0.19 eV. By axis, it is first reached at 7.08 eV across c and 7.26 eV along c.", "Up to 14 eV, the mean ε₂, smoothed by 0.1 eV, has a peak of 3.6 at 12.3 eV.", "Without the coupling, by the same functional and shift, absorption would reach 1 per μm at 7.26 eV, which is 0.38 eV above its band gap of 6.88 eV; the spread between polarisations would be 0.21 eV; the index at 589 nm would be 1.53; the Abbe number would be 74.4; a film's efficiency would be 0.0%."]}, "run_times": {"this_property": ["r²SCAN single point (8 atoms, 64 k-points): 7 s on 4 vCPUs (Intel Xeon).", "HSE06 single point with band energies (8 atoms, 75 k-points, bands at 3 k-points): 7 s on 16 vCPUs (AMD EPYC).", "r²SCAN+SOC single point with band energies (8 atoms, 64 k-points, with a search for the band edges over many further k-points): 61 s on 16 vCPUs (Intel Xeon).", "r²SCAN+SOC single point with independent-particle optics (8 atoms, 128 k-points, 16,000-point k-mesh for the optics, 70 empty bands): 35 min on 32 vCPUs (Intel Xeon).", "r²SCAN single point with independent-particle optics (8 atoms, 128 k-points, 16,000-point k-mesh for the optics, 35 empty bands): 2.8 min on 16 vCPUs (Intel Xeon).", "r²SCAN single point with independent-particle optics (8 atoms, 100 k-points, 35 empty bands, k·p interpolation between the k-points): 2.3 min on 4 vCPUs (Intel Xeon).", "Together these used 20 vCPU-hours."]}}